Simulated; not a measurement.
{"series": "Core levels of the products of the adsorption of AlMe2Cl on metals with adsorbed O", "what_changes": "the metal, with its usual cover of O", "about": "These values are gathered from the members' own records, and the series may have further members that aren't given here. A pair of members is compared in the methods that have both. The methods disagree on it if two put it in opposite orders, each by more than any stated margin, and it's otherwise too close to tell if one is within that margin. Signs are counted likewise. A percentage is null where the mean size is within the margin. Agreement between methods doesn't show that they're right.", "quantities": [{"quantity": "Al 2p3/2 binding energy from the Fermi level, in eV", "methods_and_checks": ["Plane-wave PAW DFT in VASP 6.6.1, as the difference of total energies with and without a core hole, corrected on a surface for the hole's periodic images. Each functional takes the same structure, which r²SCAN+rVV10 in our DFT code relaxed, mostly from a learned potential's proposal. Each element's binding energies are tied to one measured line, so the functionals' agreement on their size shows little, and it's their changes between members that test them. The runs have a frozen core, and on our test molecules r²SCAN's 2p shifts of Al, Si, P and S were on average 6 to 7% larger than all-electron PySCF's, by up to 0.6 eV, and some metals' were off by as large a share or more. A small shift whose initial- and final-state parts nearly cancel can be off by a larger one. A member with unlike atoms of an element gives the sort that its note names. Unless the quantity names an element, that atom can be of another element from one member to the next, as the one that binds comes first. Outside metals each face has its own zero, its vacuum level, so a change of binding energy between faces includes that of their potentials, and spectra wouldn't show it as it stands. Members can differ in their site and coverage, and their own records have the known errors."], "members": [{"member": "Mo(110), with half a layer of O in threefold hollows (2×1)", "note": "2p3/2 of Al in CH3AlCl, bonded to C and Cl, and to 2 O of the surface; its sort is unchecked against measurements", "r²SCAN": 74.3, "RPBE": 74.26, "PBEsol": 74.14}, {"member": "Ir(111), with a quarter layer of O in fcc hollows (2×2)", "note": "2p3/2 of Al in CH3AlCl, bonded to Cl and C, and to O and 2 Ir of the surface; its sort is unchecked against measurements", "r²SCAN": 73.45, "RPBE": 73.45, "PBEsol": 73.35}], "agreement": {"margin": 0.1, "all methods": {"on_each_member's_sign": {"agree": 2, "disagree": 0}, "on_each_pair's_order": {"agree": 1, "disagree": 0}}, "RPBE against r²SCAN": {"on_each_member's_sign": {"agree": 2, "disagree": 0}, "on_each_pair's_order": {"agree": 1, "disagree": 0}, "mean_difference": -0.02, "mean_absolute_difference_as_percent_of_the_mean_size": 0.0, "mean_absolute_difference_in_changes_between_members_as_percent_of_their_mean_size": 4.7}, "PBEsol against r²SCAN": {"on_each_member's_sign": {"agree": 2, "disagree": 0}, "on_each_pair's_order": {"agree": 1, "disagree": 0}, "mean_difference": -0.13, "mean_absolute_difference_as_percent_of_the_mean_size": 0.2, "mean_absolute_difference_in_changes_between_members_as_percent_of_their_mean_size": 7.1}}}, {"quantity": "shift from free AlMe2Cl's Al bonded to 2 C and Cl, in eV", "methods_and_checks": ["Plane-wave PAW DFT in VASP 6.6.1, as the difference of total energies with and without a core hole, corrected on a surface for the hole's periodic images. Each functional takes the same structure, which r²SCAN+rVV10 in our DFT code relaxed, mostly from a learned potential's proposal. Each element's binding energies are tied to one measured line, so the functionals' agreement on their size shows little, and it's their changes between members that test them. The runs have a frozen core, and on our test molecules r²SCAN's 2p shifts of Al, Si, P and S were on average 6 to 7% larger than all-electron PySCF's, by up to 0.6 eV, and some metals' were off by as large a share or more. A small shift whose initial- and final-state parts nearly cancel can be off by a larger one. A member with unlike atoms of an element gives the sort that its note names. Unless the quantity names an element, that atom can be of another element from one member to the next, as the one that binds comes first. Outside metals each face has its own zero, its vacuum level, so a change of binding energy between faces includes that of their potentials, and spectra wouldn't show it as it stands. Members can differ in their site and coverage, and their own records have the known errors."], "members": [{"member": "Mo(110), with half a layer of O in threefold hollows (2×1)", "note": "2p3/2 of Al in CH3AlCl, bonded to C and Cl, and to 2 O of the surface; counted from free AlMe2Cl's Al bonded to 2 C and Cl; its sort is unchecked against measurements", "r²SCAN": -1.06, "RPBE": -1.18, "PBEsol": -1.08}, {"member": "Ir(111), with a quarter layer of O in fcc hollows (2×2)", "note": "2p3/2 of Al in CH3AlCl, bonded to Cl and C, and to O and 2 Ir of the surface; counted from free AlMe2Cl's Al bonded to 2 C and Cl; its sort is unchecked against measurements", "r²SCAN": -1.29, "RPBE": -1.41, "PBEsol": -1.28}], "agreement": {"margin": 0.1, "all methods": {"on_each_member's_sign": {"agree": 2, "disagree": 0}, "on_each_pair's_order": {"agree": 1, "disagree": 0}}, "RPBE against r²SCAN": {"on_each_member's_sign": {"agree": 2, "disagree": 0}, "on_each_pair's_order": {"agree": 1, "disagree": 0}, "mean_difference": -0.12, "mean_absolute_difference_as_percent_of_the_mean_size": 10.2, "mean_absolute_difference_in_changes_between_members_as_percent_of_their_mean_size": 0.0}, "PBEsol against r²SCAN": {"on_each_member's_sign": {"agree": 2, "disagree": 0}, "on_each_pair's_order": {"agree": 1, "disagree": 0}, "mean_difference": -0.005, "mean_absolute_difference_as_percent_of_the_mean_size": 1.3, "mean_absolute_difference_in_changes_between_members_as_percent_of_their_mean_size": 13.0}}}, {"quantity": "Cl 2p3/2 binding energy from the Fermi level, in eV", "methods_and_checks": ["Plane-wave PAW DFT in VASP 6.6.1, as the difference of total energies with and without a core hole, corrected on a surface for the hole's periodic images. Each functional takes the same structure, which r²SCAN+rVV10 in our DFT code relaxed, mostly from a learned potential's proposal. Each element's binding energies are tied to one measured line, so the functionals' agreement on their size shows little, and it's their changes between members that test them. The runs have a frozen core, and on our test molecules r²SCAN's 2p shifts of Al, Si, P and S were on average 6 to 7% larger than all-electron PySCF's, by up to 0.6 eV, and some metals' were off by as large a share or more. A small shift whose initial- and final-state parts nearly cancel can be off by a larger one. A member with unlike atoms of an element gives the sort that its note names. Unless the quantity names an element, that atom can be of another element from one member to the next, as the one that binds comes first. Outside metals each face has its own zero, its vacuum level, so a change of binding energy between faces includes that of their potentials, and spectra wouldn't show it as it stands. Members can differ in their site and coverage, and their own records have the known errors."], "members": [{"member": "Mo(110), with half a layer of O in threefold hollows (2×1)", "note": "2p3/2 of Cl in CH3AlCl, bonded to Al, and to Mo of the surface; its sort is unchecked against measurements", "r²SCAN": 199.33, "RPBE": 199.33, "PBEsol": 199.31}, {"member": "Ir(111), with a quarter layer of O in fcc hollows (2×2)", "note": "2p3/2 of Cl in CH3AlCl, bonded to Al; its sort is unchecked against measurements", "r²SCAN": 198.41, "RPBE": 198.5, "PBEsol": 198.46}], "agreement": {"margin": 0.1, "all methods": {"on_each_member's_sign": {"agree": 2, "disagree": 0}, "on_each_pair's_order": {"agree": 1, "disagree": 0}}, "RPBE against r²SCAN": {"on_each_member's_sign": {"agree": 2, "disagree": 0}, "on_each_pair's_order": {"agree": 1, "disagree": 0}, "mean_difference": 0.045, "mean_absolute_difference_as_percent_of_the_mean_size": 0.0, "mean_absolute_difference_in_changes_between_members_as_percent_of_their_mean_size": 9.8}, "PBEsol against r²SCAN": {"on_each_member's_sign": {"agree": 2, "disagree": 0}, "on_each_pair's_order": {"agree": 1, "disagree": 0}, "mean_difference": 0.015, "mean_absolute_difference_as_percent_of_the_mean_size": 0.0, "mean_absolute_difference_in_changes_between_members_as_percent_of_their_mean_size": 7.6}}}, {"quantity": "shift from free AlMe2Cl's Cl bonded to Al, in eV", "methods_and_checks": ["Plane-wave PAW DFT in VASP 6.6.1, as the difference of total energies with and without a core hole, corrected on a surface for the hole's periodic images. Each functional takes the same structure, which r²SCAN+rVV10 in our DFT code relaxed, mostly from a learned potential's proposal. Each element's binding energies are tied to one measured line, so the functionals' agreement on their size shows little, and it's their changes between members that test them. The runs have a frozen core, and on our test molecules r²SCAN's 2p shifts of Al, Si, P and S were on average 6 to 7% larger than all-electron PySCF's, by up to 0.6 eV, and some metals' were off by as large a share or more. A small shift whose initial- and final-state parts nearly cancel can be off by a larger one. A member with unlike atoms of an element gives the sort that its note names. Unless the quantity names an element, that atom can be of another element from one member to the next, as the one that binds comes first. Outside metals each face has its own zero, its vacuum level, so a change of binding energy between faces includes that of their potentials, and spectra wouldn't show it as it stands. Members can differ in their site and coverage, and their own records have the known errors."], "members": [{"member": "Mo(110), with half a layer of O in threefold hollows (2×1)", "note": "2p3/2 of Cl in CH3AlCl, bonded to Al, and to Mo of the surface; counted from free AlMe2Cl's Cl bonded to Al; its sort is unchecked against measurements", "r²SCAN": -0.93, "RPBE": -1.06, "PBEsol": -0.9}, {"member": "Ir(111), with a quarter layer of O in fcc hollows (2×2)", "note": "2p3/2 of Cl in CH3AlCl, bonded to Al; counted from free AlMe2Cl's Cl bonded to Al; its sort is unchecked against measurements", "r²SCAN": -1.23, "RPBE": -1.32, "PBEsol": -1.17}], "agreement": {"margin": 0.1, "all methods": {"on_each_member's_sign": {"agree": 2, "disagree": 0}, "on_each_pair's_order": {"agree": 1, "disagree": 0}}, "RPBE against r²SCAN": {"on_each_member's_sign": {"agree": 2, "disagree": 0}, "on_each_pair's_order": {"agree": 1, "disagree": 0}, "mean_difference": -0.11, "mean_absolute_difference_as_percent_of_the_mean_size": 10.2, "mean_absolute_difference_in_changes_between_members_as_percent_of_their_mean_size": 13.3}, "PBEsol against r²SCAN": {"on_each_member's_sign": {"agree": 2, "disagree": 0}, "on_each_pair's_order": {"agree": 1, "disagree": 0}, "mean_difference": 0.045, "mean_absolute_difference_as_percent_of_the_mean_size": 4.2, "mean_absolute_difference_in_changes_between_members_as_percent_of_their_mean_size": 10.0}}}, {"quantity": "C 1s binding energy from the Fermi level, in eV", "methods_and_checks": ["Plane-wave PAW DFT in VASP 6.6.1, as the difference of total energies with and without a core hole, corrected on a surface for the hole's periodic images. Each functional takes the same structure, which r²SCAN+rVV10 in our DFT code relaxed, mostly from a learned potential's proposal. Each element's binding energies are tied to one measured line, so the functionals' agreement on their size shows little, and it's their changes between members that test them. The runs have a frozen core, and on our test molecules r²SCAN's 2p shifts of Al, Si, P and S were on average 6 to 7% larger than all-electron PySCF's, by up to 0.6 eV, and some metals' were off by as large a share or more. A small shift whose initial- and final-state parts nearly cancel can be off by a larger one. A member with unlike atoms of an element gives the sort that its note names. Unless the quantity names an element, that atom can be of another element from one member to the next, as the one that binds comes first. Outside metals each face has its own zero, its vacuum level, so a change of binding energy between faces includes that of their potentials, and spectra wouldn't show it as it stands. Members can differ in their site and coverage, and their own records have the known errors."], "members": [{"member": "Mo(110), with half a layer of O in threefold hollows (2×1)", "note": "1s of C in CH3, bonded to 3 H, and to 3 Mo of the surface; its sort is unchecked against measurements", "r²SCAN": 283.73, "RPBE": 283.82, "PBEsol": 283.88}, {"member": "Ir(111), with a quarter layer of O in fcc hollows (2×2)", "note": "1s of C in CH3AlCl, bonded to 3 H and Al, and to Ir of the surface; its sort is unchecked against measurements", "r²SCAN": 283.53, "RPBE": 283.64, "PBEsol": 283.66}], "agreement": {"margin": 0.1, "all methods": {"on_each_member's_sign": {"agree": 2, "disagree": 0}, "on_each_pair's_order": {"agree": 1, "disagree": 0}}, "RPBE against r²SCAN": {"on_each_member's_sign": {"agree": 2, "disagree": 0}, "on_each_pair's_order": {"agree": 1, "disagree": 0}, "mean_difference": 0.1, "mean_absolute_difference_as_percent_of_the_mean_size": 0.0, "mean_absolute_difference_in_changes_between_members_as_percent_of_their_mean_size": 10.0}, "PBEsol against r²SCAN": {"on_each_member's_sign": {"agree": 2, "disagree": 0}, "on_each_pair's_order": {"agree": 1, "disagree": 0}, "mean_difference": 0.14, "mean_absolute_difference_as_percent_of_the_mean_size": 0.0, "mean_absolute_difference_in_changes_between_members_as_percent_of_their_mean_size": 10.0}}}, {"quantity": "shift from free AlMe2Cl's C bonded to 3 H and Al, in eV", "methods_and_checks": ["Plane-wave PAW DFT in VASP 6.6.1, as the difference of total energies with and without a core hole, corrected on a surface for the hole's periodic images. Each functional takes the same structure, which r²SCAN+rVV10 in our DFT code relaxed, mostly from a learned potential's proposal. Each element's binding energies are tied to one measured line, so the functionals' agreement on their size shows little, and it's their changes between members that test them. The runs have a frozen core, and on our test molecules r²SCAN's 2p shifts of Al, Si, P and S were on average 6 to 7% larger than all-electron PySCF's, by up to 0.6 eV, and some metals' were off by as large a share or more. A small shift whose initial- and final-state parts nearly cancel can be off by a larger one. A member with unlike atoms of an element gives the sort that its note names. Unless the quantity names an element, that atom can be of another element from one member to the next, as the one that binds comes first. Outside metals each face has its own zero, its vacuum level, so a change of binding energy between faces includes that of their potentials, and spectra wouldn't show it as it stands. Members can differ in their site and coverage, and their own records have the known errors."], "members": [{"member": "Mo(110), with half a layer of O in threefold hollows (2×1)", "note": "1s of C in CH3, bonded to 3 H, and to 3 Mo of the surface; counted from free AlMe2Cl's C bonded to 3 H and Al; its sort is unchecked against measurements", "r²SCAN": -1.08, "RPBE": -1.16, "PBEsol": -0.96}, {"member": "Ir(111), with a quarter layer of O in fcc hollows (2×2)", "note": "1s of C in CH3AlCl, bonded to 3 H and Al, and to Ir of the surface; counted from free AlMe2Cl's C bonded to 3 H and Al; its sort is unchecked against measurements", "r²SCAN": -0.67, "RPBE": -0.78, "PBEsol": -0.6}], "agreement": {"margin": 0.1, "all methods": {"on_each_member's_sign": {"agree": 2, "disagree": 0}, "on_each_pair's_order": {"agree": 1, "disagree": 0}}, "RPBE against r²SCAN": {"on_each_member's_sign": {"agree": 2, "disagree": 0}, "on_each_pair's_order": {"agree": 1, "disagree": 0}, "mean_difference": -0.095, "mean_absolute_difference_as_percent_of_the_mean_size": 10.9, "mean_absolute_difference_in_changes_between_members_as_percent_of_their_mean_size": 7.3}, "PBEsol against r²SCAN": {"on_each_member's_sign": {"agree": 2, "disagree": 0}, "on_each_pair's_order": {"agree": 1, "disagree": 0}, "mean_difference": 0.095, "mean_absolute_difference_as_percent_of_the_mean_size": 10.9, "mean_absolute_difference_in_changes_between_members_as_percent_of_their_mean_size": 12.2}}}, {"quantity": "shift from the substrate's own line, of a surface atom that the species has changed, in eV", "methods_and_checks": ["Plane-wave PAW DFT in VASP 6.6.1, as the difference of total energies with and without a core hole, corrected on a surface for the hole's periodic images. Each functional takes the same structure, which r²SCAN+rVV10 in our DFT code relaxed, mostly from a learned potential's proposal. Each element's binding energies are tied to one measured line, so the functionals' agreement on their size shows little, and it's their changes between members that test them. The runs have a frozen core, and on our test molecules r²SCAN's 2p shifts of Al, Si, P and S were on average 6 to 7% larger than all-electron PySCF's, by up to 0.6 eV, and some metals' were off by as large a share or more. A small shift whose initial- and final-state parts nearly cancel can be off by a larger one. A member with unlike atoms of an element gives the sort that its note names. Unless the quantity names an element, that atom can be of another element from one member to the next, as the one that binds comes first. Outside metals each face has its own zero, its vacuum level, so a change of binding energy between faces includes that of their potentials, and spectra wouldn't show it as it stands. Members can differ in their site and coverage, and their own records have the known errors."], "members": [{"member": "Mo(110), with half a layer of O in threefold hollows (2×1)", "note": "3d5/2 of surface Mo bonded to O and 10 Mo, and to C of the species; its sort is unchecked against measurements", "r²SCAN": 0.09, "RPBE": 0.05, "PBEsol": 0.06}, {"member": "Ir(111), with a quarter layer of O in fcc hollows (2×2)", "note": "4f7/2 of surface Ir bonded to 9 Ir, and to C and Al of the species; its sort is unchecked against measurements", "r²SCAN": -0.36, "RPBE": -0.35, "PBEsol": -0.36}], "agreement": {"margin": 0.1, "all methods": {"on_each_member's_sign": {"agree": 1, "disagree": 0, "too_close_to_tell": 1}, "on_each_pair's_order": {"agree": 1, "disagree": 0}}, "RPBE against r²SCAN": {"on_each_member's_sign": {"agree": 1, "disagree": 0, "too_close_to_tell": 1}, "on_each_pair's_order": {"agree": 1, "disagree": 0}, "mean_difference": -0.015, "mean_absolute_difference_as_percent_of_the_mean_size": 11.1, "mean_absolute_difference_in_changes_between_members_as_percent_of_their_mean_size": 11.1}, "PBEsol against r²SCAN": {"on_each_member's_sign": {"agree": 1, "disagree": 0, "too_close_to_tell": 1}, "on_each_pair's_order": {"agree": 1, "disagree": 0}, "mean_difference": -0.015, "mean_absolute_difference_as_percent_of_the_mean_size": 6.7, "mean_absolute_difference_in_changes_between_members_as_percent_of_their_mean_size": 6.7}}}]}